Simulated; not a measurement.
{"material": "C49-TiSi₂ on InGaAs₂(001)", "family": "semiconductors under one contact", "design": {"semiconductor": "InGaAs2", "face": "(001)", "contact": "C49-TiSi2"}, "name": "C49-TiSi₂ on InGaAs₂(001)", "semiconductor": "InGaAs2", "semiconductor_face": "(001)", "contact": "C49-TiSi2", "contact_structure": "C49", "contact_space_group": "Cmcm", "spin": "none, so any magnetic order is left out", "terminating_element": null, "segregated_element": null, "method": "Periodic cells of alternating semiconductor and contact, each with two interfaces and its own orientation of the contact, which takes the strain. The learned potential PET-MAD chose each cell's endings and arrangement. Our DFT code then relaxed all but the semiconductor's middle in r²SCAN (PAW, 480 eV). A barrier joins r²SCAN's Fermi level to the bulk's HSE06 band edges through the electrostatic potential in that middle, with spin–orbit coupling in the valence edge. It and the interface energy are means of the cell's two interfaces. The interface energy is against the bulk semiconductor and the strained contact, whose strain energy is the learned potential's, at the chemical potentials given, which are in the middle of any range that is left free, and against the pure element for any added atoms. That with no reservoir has each cell at the potentials that favour it least, of those that the two crystals allow with the difference between the two mixed elements held as given. A relaxation has settled once its forces are under 0.12 eV/Å and the next step promises under 0.03 eV, or once they are under 0.35 eV/Å and two steps have gained under 0.03 eV.", "check_against_measurements": {"summary": "The calculated electron barriers were compared with 84 published values, for cleanly laid metals and a few silicides on 16 semiconductors, and their difference between two semiconductors under one contact was 0.42 eV off (root mean square), or 0.38 eV without two partly finished cases. Diamond, SiC, GaN and ZnO were then set aside, as their barriers had been 0.6 to 1.2 eV off in separate checks of changing the contact, and on the other eleven it was 0.30 eV off, against 0.58 eV for predicting none, with barriers that were 0.16 eV too low on average, and nearly 0.4 eV on ZnS, ZnTe and CdTe. The difference between two contacts on one III–V crystal was worse than predicting none, and so was that between two nitrides or other such compounds on Si or Ge. On Ge, counting a later comparison, six of the seven contacts that were calculated under 0.35 eV measure 0.49 to 0.60. The ordered alloys, InAs, GaSb, AlSb, AlP, BP, BAs, BeTe, CdSe, the polar faces of CdS, compound contacts on any of these but Si and Ge, hole barriers, interface energies and the effect of changing the face are unchecked.", "properties": {"electron barrier": {"bar": "missed, with an error in a change of 0.42 eV, against a bar of 0.40 and 1.50 for predicting no change, once two partly finished cases are counted", "least_change_taken_as_resolved": "0.45 eV"}}, "failed": {"a barrier's change between two contacts on one III–V crystal": "an error in a change of 0.22 eV, against a bar of 0.40 and 0.17 for predicting no change", "a barrier's change between two nitrides or other such compounds on Si or Ge": "an error in a change of 0.36 eV, against a bar of 0.40 and 0.26 for predicting no change"}}, "notes": ["arsenic's chemical potential is against its layers as r²SCAN relaxed them, which lie much further apart than in grey arsenic", "every interface is clean and at 0 K; the search lets the outer 3 to 4 Å of each crystal mix, which for a reactive metal can take up most or all of the contact, as that may be only 11 Å thick", "the search is short and can miss the lowest arrangement, and the barriers have no image lowering or band bending", "the k-mesh is shifted to leave out the zone's centre, so states at a band's very edge aren't sampled; a negative barrier means that the Fermi level lies in the band, and its size is rough", "VASP supplied the band edges' small steps from the k-mesh to the true extrema, and the spin–orbit shift", "the two mixed elements' chemical potentials differ as the energies of formation of InAs and GaAs do, or as nearly as the contact allows", "InGaAs₂ is an ordered crystal, which stands for the alloy with equal parts"], "caution": "Some of these results are doubtful; see the notes after them.", "electron_barrier_eV": -0.11, "hole_barrier_eV": 0.63, "hse06_band_gap_eV": 0.52, "interface_energy_J_per_m2": 0.44, "interface_energy_with_no_reservoir_J_per_m2": 1.27, "values_are": "means over the cells", "cells_without_a_result": 0, "barrier_standard_error_eV": 0.27, "barrier_standard_error_is": "from the difference between a cell's two interfaces", "chemical_potentials_against_the_elements_eV": {"In": -0.36, "Ga": -0.49, "As": -0.36, "Ti": -0.83, "Si": -0.41}, "cells": [{"contact_face": "(010)", "contact_strains_percent": [5.3, 4.2], "area_angstrom2": 69.0, "formula": "As38Ga16In16Si50Ti31", "electron_barrier_eV": -0.11, "hole_barrier_eV": 0.63, "interface_energy_J_per_m2": 0.44, "rough_electron_barriers_at_the_semiconductors_upper_and_lower_faces_from_the_field_in_its_middle_eV": [0.16, -0.38], "k_mesh": [4, 4, 1], "largest_force_eV_per_angstrom": 0.072, "relaxation_settled": true, "thickest_mixed_layer_angstrom": 1.8, "contact_atoms": 81, "contact_atoms_over_3.6_angstrom_from_the_semiconductors": 50, "structure_from_the_learned_potential": {"lattice_angstrom": [[8.308, 0.0, 0.0], [0.0, 8.308, 0.0], [-2.912, -3.152, 43.756]], "species": ["Si", "Si", "Si", "Si", "Si", "Si", "Si", "Si", "Si", "Si", "Ti", "Ti", "Ti", "Ti", "Ti", "As", "As", "As", "As", "As", "Ti", "In", "In", "In", "In", "As", "As", "As", "As", "Ga", "Ga", "Ga", "Ga", "As", "As", "As", "As", "In", "In", "In", "In", "As", "As", "As", "As", "Ga", "Ga", "Ga", "Ga", "As", "As", "As", "As", "In", "In", "In", "In", "As", "As", "As", "As", "Ga", "Ga", "Ga", "Ga", "As", "As", "As", "As", "In", "In", "In", "In", "As", "As", "As", "As", "Ga", "Ga", "Ga", "Ga", "As", "As", "As", "As", "As", "Ti", "Ti", "Ti", "Ti", "Ti", "Si", "Si", "Si", "Si", "Si", "Si", "Si", "Si", "Si", "Si", "Ti", "Ti", "Ti", "Ti", "Ti", "Si", "Si", "Si", "Si", "Si", "Si", "Si", "Si", "Si", "Si", "Ti", "Ti", "Ti", "Ti", "Ti", "Si", "Si", "Si", "Si", "Si", "Si", "Si", "Si", "Si", "Si", "Ti", "Ti", "Ti", "Ti", "Ti", "Si", "Si", "Si", "Si", "Si", "Si", "Si", "Si", "Si", "Si", "Ti", "Ti", "Ti", "Ti", "Ti"], "cartesian_positions_angstrom": [[5.003, 7.298, -15.35], [1.676, 5.627, -15.332], [6.648, 3.958, -15.338], [3.321, 2.315, -15.317], [2.506, 8.121, -15.315], [8.313, 0.631, -15.303], [7.494, 6.452, -15.313], [4.156, 4.798, -15.318], [5.817, 1.472, -15.298], [0.827, 3.13, -15.288], [3.398, 6.496, -13.383], [8.3, 4.798, -13.384], [6.602, 8.052, -13.359], [4.964, 3.126, -13.36], [1.717, 1.464, -13.325], [5.842, 5.56, -12.53], [0.917, 7.277, -12.475], [4.15, 0.656, -12.516], [7.427, 2.281, -12.433], [2.463, 4.102, -12.36], [-0.01, 0.631, -10.791], [2.374, 2.074, -10.516], [2.104, 5.992, -10.349], [6.242, 6.787, -10.24], [5.803, 1.548, -10.268], [0.025, 6.168, -8.72], [8.336, 1.998, -8.729], [4.149, 6.352, -8.716], [4.034, 2.2, -8.528], [0.04, -0.061, -7.298], [8.321, 4.102, -7.317], [4.1, 0.044, -7.248], [4.193, 4.312, -7.276], [6.234, 8.304, -5.961], [6.26, 4.156, -5.94], [2.06, -0.004, -5.896], [2.092, 4.164, -5.947], [6.231, 6.231, -4.323], [6.231, 2.077, -4.323], [2.077, 6.231, -4.323], [2.077, 2.077, -4.323], [0.0, 6.231, -2.726], [8.308, 2.077, -2.726], [4.154, 6.231, -2.726], [4.154, 2.077, -2.726], [0.0, 0.0, -1.363], [8.308, 4.154, -1.363], [4.154, 0.0, -1.363], [4.154, 4.154, -1.363], [6.231, 8.308, 0.0], [6.231, 4.154, 0.0], [2.077, 0.0, 0.0], [2.077, 4.154, 0.0], [6.231, 6.231, 1.597], [6.231, 2.077, 1.597], [2.077, 6.231, 1.597], [2.077, 2.077, 1.597], [0.0, 6.231, 3.195], [8.308, 2.077, 3.195], [4.154, 6.231, 3.195], [4.154, 2.077, 3.195], [0.0, 0.0, 4.557], [8.308, 4.154, 4.557], [4.154, 0.0, 4.557], [4.154, 4.154, 4.557], [6.231, 8.303, 5.864], [6.231, 4.15, 5.952], [2.078, -0.005, 5.972], [2.078, 4.148, 5.931], [6.111, 2.01, 7.496], [6.346, 6.288, 7.496], [1.921, 2.099, 7.564], [2.229, 6.198, 7.567], [4.042, 2.31, 9.125], [0.106, 5.982, 9.125], [8.125, 1.828, 9.174], [4.336, 6.463, 9.176], [7.558, 3.942, 10.36], [4.909, 4.342, 10.362], [0.085, 7.98, 10.528], [4.067, 0.308, 10.524], [2.078, 8.289, 12.13], [5.395, 1.51, 12.422], [7.08, 6.758, 12.428], [3.724, 4.912, 12.458], [0.436, 3.356, 12.455], [6.232, 4.137, 13.164], [2.913, 2.463, 13.226], [1.243, 5.807, 13.227], [7.855, 0.849, 13.247], [4.612, 7.42, 13.249], [3.736, 0.801, 15.17], [0.425, 7.474, 15.172], [7.046, 2.485, 15.179], [5.421, 5.79, 15.18], [2.079, 4.138, 15.18], [7.895, 4.974, 15.19], [4.568, 3.296, 15.189], [1.25, 1.637, 15.204], [2.905, 6.634, 15.205], [6.232, -0.019, 15.23], [0.408, 3.309, 17.14], [3.75, 4.959, 17.14], [2.079, 8.288, 17.168], [7.076, 6.625, 17.159], [5.39, 1.643, 17.158], [2.906, 2.473, 17.721], [6.232, 4.135, 17.726], [4.575, 7.456, 17.723], [1.251, 5.797, 17.722], [7.89, 0.813, 17.724], [2.08, 4.134, 19.264], [5.404, 5.796, 19.269], [3.741, 0.811, 19.267], [0.418, 7.458, 19.268], [7.064, 2.473, 19.27], [4.571, 3.305, 19.846], [7.897, 4.965, 19.846], [6.233, -0.019, 19.847], [2.912, 6.625, 19.844], [1.247, 1.645, 19.845], [3.741, 4.968, 21.788], [7.063, 6.63, 21.788], [5.403, 1.646, 21.789], [2.079, -0.016, 21.787], [0.418, 3.307, 21.788], [2.909, 2.474, 21.836], [6.232, 4.136, 21.837], [4.57, 7.459, 21.836], [1.247, 5.798, 21.835], [7.894, 0.812, 21.836], [2.081, 4.133, 23.777], [5.403, 5.795, 23.776], [3.742, 0.809, 23.777], [0.418, 7.457, 23.775], [7.064, 2.472, 23.777], [4.572, 3.304, 24.364], [7.895, 4.967, 24.361], [6.232, -0.021, 24.364], [2.911, 6.626, 24.363], [1.248, 1.641, 24.362], [3.74, 4.963, 25.906], [7.065, 6.626, 25.906], [5.404, 1.64, 25.904], [2.081, -0.022, 25.904], [0.421, 3.306, 25.9], [6.237, 4.14, 26.474], [1.244, 5.809, 26.471], [7.892, 0.812, 26.47], [4.579, 7.447, 26.481], [2.913, 2.465, 26.472]]}, "structure_relaxed_in_r2scan": {"lattice_angstrom": [[8.308, 0.0, 0.0], [0.0, 8.308, 0.0], [-2.918, -3.15, 43.756]], "species": ["Si", "Si", "Si", "Si", "Si", "Si", "Si", "Si", "Si", "Si", "Ti", "Ti", "Ti", "Ti", "Ti", "As", "As", "As", "As", "As", "Ti", "In", "In", "In", "In", "As", "As", "As", "As", "Ga", "Ga", "Ga", "Ga", "As", "As", "As", "As", "In", "In", "In", "In", "As", "As", "As", "As", "Ga", "Ga", "Ga", "Ga", "As", "As", "As", "As", "In", "In", "In", "In", "As", "As", "As", "As", "Ga", "Ga", "Ga", "Ga", "As", "As", "As", "As", "In", "In", "In", "In", "As", "As", "As", "As", "Ga", "Ga", "Ga", "Ga", "As", "As", "As", "As", "As", "Ti", "Ti", "Ti", "Ti", "Ti", "Si", "Si", "Si", "Si", "Si", "Si", "Si", "Si", "Si", "Si", "Ti", "Ti", "Ti", "Ti", "Ti", "Si", "Si", "Si", "Si", "Si", "Si", "Si", "Si", "Si", "Si", "Ti", "Ti", "Ti", "Ti", "Ti", "Si", "Si", "Si", "Si", "Si", "Si", "Si", "Si", "Si", "Si", "Ti", "Ti", "Ti", "Ti", "Ti", "Si", "Si", "Si", "Si", "Si", "Si", "Si", "Si", "Si", "Si", "Ti", "Ti", "Ti", "Ti", "Ti"], "cartesian_positions_angstrom": [[5.0, 7.292, -15.361], [1.682, 5.622, -15.333], [6.659, 3.953, -15.333], [3.334, 2.319, -15.322], [2.503, 8.127, -15.333], [8.321, 0.628, -15.292], [7.5, 6.449, -15.34], [4.161, 4.795, -15.323], [5.833, 1.452, -15.318], [0.84, 3.126, -15.299], [3.385, 6.501, -13.406], [8.302, 4.812, -13.408], [6.612, 8.024, -13.396], [4.984, 3.118, -13.38], [1.714, 1.457, -13.36], [5.84, 5.566, -12.562], [0.899, 7.315, -12.486], [4.131, 0.661, -12.503], [7.45, 2.242, -12.447], [2.447, 4.098, -12.361], [-0.018, 0.638, -10.73], [2.35, 2.075, -10.512], [2.123, 6.011, -10.393], [6.237, 6.727, -10.256], [5.713, 1.43, -10.377], [0.046, 6.18, -8.727], [8.305, 2.026, -8.7], [4.145, 6.337, -8.699], [4.06, 2.179, -8.542], [0.054, -0.05, -7.31], [8.31, 4.121, -7.311], [4.103, 0.044, -7.26], [4.186, 4.295, -7.284], [6.24, 8.306, -5.958], [6.25, 4.159, -5.928], [2.065, -0.003, -5.887], [2.087, 4.164, -5.94], [6.231, 6.231, -4.323], [6.231, 2.077, -4.323], [2.077, 6.231, -4.323], [2.077, 2.077, -4.323], [0.0, 6.231, -2.726], [8.308, 2.077, -2.726], [4.154, 6.231, -2.726], [4.154, 2.077, -2.726], [0.0, 0.0, -1.363], [8.308, 4.154, -1.363], [4.154, 0.0, -1.363], [4.154, 4.154, -1.363], [6.231, 8.308, 0.0], [6.231, 4.154, 0.0], [2.077, 0.0, 0.0], [2.077, 4.154, 0.0], [6.231, 6.231, 1.597], [6.231, 2.077, 1.597], [2.077, 6.231, 1.597], [2.077, 2.077, 1.597], [0.0, 6.231, 3.195], [8.308, 2.077, 3.195], [4.154, 6.231, 3.195], [4.154, 2.077, 3.195], [0.0, 0.0, 4.557], [8.308, 4.154, 4.557], [4.154, 0.0, 4.557], [4.154, 4.154, 4.557], [6.231, 8.306, 5.848], [6.231, 4.151, 5.949], [2.077, -0.003, 5.959], [2.077, 4.152, 5.918], [6.106, 2.002, 7.492], [6.348, 6.299, 7.49], [1.917, 2.102, 7.56], [2.231, 6.2, 7.562], [4.039, 2.303, 9.091], [0.105, 5.993, 9.087], [8.128, 1.823, 9.144], [4.331, 6.47, 9.148], [7.543, 3.949, 10.358], [4.92, 4.342, 10.359], [0.091, 7.983, 10.527], [4.06, 0.309, 10.527], [2.077, 8.292, 12.112], [5.355, 1.499, 12.436], [7.111, 6.773, 12.439], [3.763, 4.894, 12.451], [0.399, 3.379, 12.444], [6.234, 4.137, 13.232], [2.892, 2.492, 13.264], [1.266, 5.78, 13.265], [7.823, 0.848, 13.296], [4.645, 7.424, 13.3], [3.733, 0.799, 15.194], [0.425, 7.473, 15.195], [7.044, 2.487, 15.208], [5.423, 5.786, 15.21], [2.078, 4.136, 15.211], [7.91, 4.974, 15.207], [4.556, 3.297, 15.207], [1.255, 1.644, 15.21], [2.903, 6.628, 15.211], [6.234, -0.019, 15.242], [0.413, 3.308, 17.192], [3.745, 4.963, 17.191], [2.079, 8.29, 17.199], [7.069, 6.622, 17.197], [5.397, 1.65, 17.197], [2.908, 2.475, 17.721], [6.233, 4.136, 17.732], [4.573, 7.459, 17.726], [1.249, 5.796, 17.721], [7.893, 0.812, 17.726], [2.078, 4.136, 19.286], [5.401, 5.799, 19.294], [3.74, 0.816, 19.286], [0.417, 7.455, 19.286], [7.065, 2.472, 19.294], [4.573, 3.304, 19.857], [7.893, 4.967, 19.857], [6.233, -0.019, 19.856], [2.907, 6.628, 19.856], [1.25, 1.643, 19.856], [3.742, 4.968, 21.81], [7.062, 6.628, 21.811], [5.402, 1.642, 21.812], [2.078, -0.018, 21.812], [0.417, 3.304, 21.81], [2.909, 2.475, 21.82], [6.232, 4.135, 21.822], [4.571, 7.459, 21.819], [1.247, 5.797, 21.822], [7.894, 0.811, 21.82], [2.079, 4.136, 23.779], [5.402, 5.797, 23.777], [3.742, 0.812, 23.779], [0.415, 7.461, 23.78], [7.063, 2.472, 23.779], [4.573, 3.304, 24.344], [7.893, 4.966, 24.343], [6.23, -0.019, 24.345], [2.911, 6.629, 24.346], [1.25, 1.642, 24.348], [3.741, 4.964, 25.906], [7.06, 6.628, 25.905], [5.402, 1.64, 25.911], [2.082, -0.02, 25.91], [0.416, 3.306, 25.906], [6.235, 4.139, 26.445], [1.244, 5.806, 26.443], [7.891, 0.815, 26.443], [4.573, 7.447, 26.454], [2.91, 2.464, 26.437]]}}], "notes_on_the_results": {"notes": ["in cell 1 the two interfaces together are rich in the semiconductor's anions, as the search could choose among a face's endings and add atoms; a real contact with fewer to draw on could have another barrier", "at electron barriers under 0.17 eV the Fermi level is inside r²SCAN's own conduction band, whose electrons may hold the barrier up", "in its cell the two crystals have mixed, so the interface isn't abrupt: the barrier there is that of the mixed layer found, and not of the contact's own crystal and face, and the interface energy includes the heat of that reaction, as far as this thin cell and short search let it go", "the search could add or remove atoms at the chemical potentials given, as if from a reservoir, and the interface energy includes what that gained; had the two crystals been their only source, with pure elements left over or the alloy's proportions shifted, the same cells would give 1.27 J/m², or less if those elements reacted in turn", "along (001) this ordered alloy is a stack of pure planes, and the search tried only three of each face's four endings, so which parent compound's layer meets the contact, and a surplus of up to a plane, may come from that limit or from only a slight preference", "the calculated gap is 0.2 to 0.4 eV narrower than the measured one"]}, "run_times": ["structure search with the learned potential PET-MAD (151 atoms): 750 s on 16 vCPUs (AMD EPYC).", "r²SCAN relaxation in our DFT code (151 atoms): 128 s on 16 vCPUs (AMD EPYC).", "r²SCAN single point in our DFT code (151 atoms): 1,512 s on 16 vCPUs (AMD EPYC)."]}